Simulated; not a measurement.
{"formula": "ZrPd9Au2", "space_group": "P4/mmm", "property": "electric field gradients and quadrupole couplings", "method": {"name": "r²SCAN", "program": "our DFT code", "known_error": "These runs use's own PAW data, which differ from the ground state's."}, "notes": ["The gradients are for atoms at rest. Vzz is the tensor's principal value of largest size. A coupling is the size of eQVzz/h, for the isotope's tabulated quadrupole moment Q (Stone, IAEA, INDC(NDS)-0833, 2021). A site's number counts its element's sites in the structure's order.", "Spin–orbit coupling is left out, which can move the gradients at and beside Au. In our tests it moved some heavy elements' by next to nothing, and Bi's in Bi₂Se₃ by over half."], "caution": "Some of these results are doubtful; see the notes after them.", "structure": {"cell": {"a": 3.979, "c": 11.914}, "sites": [["Zr", "1a", 0, 0, 0], ["Pd", "1c", 0.5, 0.5, 0], ["Pd", "2e", 0, 0.5, 0.5], ["Pd", "2h", 0.5, 0.5, 0.3312], ["Pd", "4i", 0, 0.5, 0.1645], ["Au", "2g", 0, 0, 0.3357]], "relaxed_in": "r²SCAN", "starting_structure": "a calculated one from the Alexandria database"}, "values": {"sites": {"Zr": {"Vzz_1e21_V_per_m2": -0.84, "asymmetry": 0.0, "isotope": "91Zr", "quadrupole_coupling_size_MHz": 3.56, "highest_NQR_line_MHz": 1.07}, "Pd1": {"Vzz_1e21_V_per_m2": -9.83, "asymmetry": 0.0, "isotope": "105Pd", "quadrupole_coupling_size_MHz": 157, "highest_NQR_line_MHz": 47.1}, "Pd2": {"Vzz_1e21_V_per_m2": -1.92, "asymmetry": 0.43, "isotope": "105Pd", "quadrupole_coupling_size_MHz": 30.6, "highest_NQR_line_MHz": 8.89}, "Pd3": {"Vzz_1e21_V_per_m2": 2.38, "asymmetry": 0.0, "isotope": "105Pd", "quadrupole_coupling_size_MHz": 38.1, "highest_NQR_line_MHz": 11.4}, "Pd4": {"Vzz_1e21_V_per_m2": -5.18, "asymmetry": 0.36, "isotope": "105Pd", "quadrupole_coupling_size_MHz": 82.6, "highest_NQR_line_MHz": 24.2}, "Au": {"Vzz_1e21_V_per_m2": 1.49, "asymmetry": 0.0, "Vzz_axis": "along c", "isotope": "197Au", "quadrupole_coupling_size_MHz": 19.7, "highest_NQR_line_MHz": 9.85}}}, "ground_state": {"method": "r²SCAN", "program": "our DFT code", "energy_above_hull_meV_per_atom": 15, "magnetic_order": "none"}, "notes_on_the_results": {"notes": ["By Löwdin's projections in our DFT code, Au's d orbitals hold 9.71 electrons, and dxy + dx²−y² − (dxz + dyz)/2 − dz² is 0.00, with z along the axis of Vzz. These counts move charge from anions to cations, so they compare only between sites with like neighbours, and to about 0.03 electron. A positive imbalance makes Vzz more positive, but uneven p orbitals, which aren't counted, often outweigh it.", "The gradient at Pd1, Pd2, Pd3 and Pd4 is what is left of large parts that cancel. In our repeats of gradients over 0.3 × 10²¹ V/m² that passed our other checks, our DFT code's and VASP's sizes differed by over a quarter at 3 of 36 sites of Pd.", "The gradient at Au is less sure than the known error says. Those of linear gold(I) were 11 to 38% too small, and those of square-planar gold(III) up to 1.9 mm/s off, most of all where the measured one is near zero.", "At Zr, Pd1, Pd2, Pd3 and Pd4, a coarser mesh of k-points may change the gradient by up to a quarter, or by 0.04 × 10²¹ V/m² where it is small."]}, "run_times": {"this_property": ["Our DFT code, r²SCAN single point with electric field gradients (12 atoms, 1,014 k-points): 5.3 min on 4 vCPUs (Intel Xeon).", "Our DFT code, r²SCAN single point with electric field gradients on a coarser k-mesh as a check (12 atoms, 486 k-points): 22 s on 4 vCPUs (Intel Xeon).", "Our DFT code, r²SCAN single point (12 atoms, 486 k-points): 44 s on 4 vCPUs (Intel Xeon).", "Together these used 26 vCPU-minutes."]}}